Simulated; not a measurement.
{"formula": "La2InSn2", "space_group": "P4/mbm", "property": "electric field gradients and quadrupole couplings", "method": {"name": "r²SCAN", "program": "dft", "known_error": "In our tests on 74 crystals, 83 quadrupole couplings of various elements lay typically 10% from the measured ones, and within 25% four times in five, though small ones can be far off."}, "notes": ["The gradients are for atoms at rest. Vzz is the tensor's principal value of largest size. A coupling is the size of eQVzz/h, for the isotope's tabulated quadrupole moment Q (Stone, IAEA, INDC(NDS)-0833, 2021).", "Spin–orbit coupling is left out, which can move the gradients at and beside In and Sn. In our tests it moved some heavy elements' by next to nothing, and Bi's in Bi₂Se₃ by over half."], "caution": "Some of these results are doubtful; see the notes after them.", "values": {"sites": {"La": {"Vzz_1e21_V_per_m2": 8.17, "asymmetry": 0.55, "isotope": "139La", "quadrupole_coupling_size_MHz": 40.7, "highest_NQR_line_MHz": 8.44}, "In": {"Vzz_1e21_V_per_m2": -7.08, "asymmetry": 0.0, "Vzz_axis": "along c", "isotope": "115In", "quadrupole_coupling_size_MHz": 132, "highest_NQR_line_MHz": 22.0}, "Sn": {"Vzz_1e21_V_per_m2": -19.1, "asymmetry": 0.08}}}, "structure": {"cell": {"a": 8.044, "c": 4.719}, "sites": [["La", "4g", 0.1769, 0.6769, 0], ["In", "2b", 0, 0, 0.5], ["Sn", "4h", 0.3729, 0.8729, 0.5]], "relaxed_in": "r²SCAN", "starting_structure": "a calculated one from the Alexandria database"}, "ground_state": {"method": "r²SCAN", "program": "dft", "energy_above_hull_meV_per_atom": 51, "magnetic_order": "none"}, "notes_on_the_results": {"notes": ["By Löwdin's projections, In's p orbital along the axis of Vzz holds 0.82 electrons, and the two across it 0.62 each on average. These counts move charge from anions to cations, so they compare only between sites with like neighbours, and to about 0.03 electron. In our tests such counts followed large changes of a gradient, but not always those of about 10%.", "At La and Sn, a coarser mesh of k-points may change the gradient by up to a quarter, or by 0.04 × 10²¹ V/m² where it is small.", "The remaining notes are on the crystal's structure and ground state.", "Learned potentials relaxed some other structures of this formula and put them higher, and DFT didn't calculate them, so one may still be lower."]}, "run_times": {"this_property": ["r²SCAN single point with electric field gradients (10 atoms, 1,200 k-points): 16 s on 16 vCPUs (AMD EPYC).", "r²SCAN single point with electric field gradients (10 atoms, 576 k-points): 27 s on 4 vCPUs (AMD EPYC).", "r²SCAN single point (10 atoms, 300 k-points): 29 s on 4 vCPUs (AMD EPYC).", "Together these used 8.0 vCPU-minutes."]}}